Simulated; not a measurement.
{"material": "A free film of polar orthorhombic (Pca2₁) ZrO2 with (110) faces, 10 layers of cations thick, at its crystal's own lattice, bare", "series": ["A free film of polar orthorhombic (Pca2₁) ZrO2 with (110) faces, at its crystal's own lattice, bare. What changes is the thickness.", "A free film of a compound in the phase polar orthorhombic (Pca2₁) with (110) faces, 10 layers of cations thick, at its crystal's own lattice, bare. What changes is the compound.", "A free film of ZrO2 with faces that come from the fluorite cube's {110}, 10 layers of cations thick, at its crystal's own lattice, bare. What changes is the phase and its face."], "method": "Plane-wave PAW DFT in VASP 6.6.1, with static nuclei and a 600 eV cutoff, on a neutral periodic film of Zr20O40 with 14 Å of vacuum and a dipole correction. It was cut from the crystal's r²SCAN+rVV10 structure (indexed on a cell of 5.273, 5.062 and 5.085 Å at 90.0°, 90.0° and 90.0°), with a face of 5.085 × 7.310 Å at 90.0°. Energies are on a 2×1 k-mesh that is shifted off Γ. Levels are on a 2×2 one with Γ, which can miss a band's edge, and so are HSE06's energies, as differences from r²SCAN+rVV10's. One-shot HSE06 is HSE06's energy and levels on r²SCAN+rVV10's orbitals, without self-consistency. There is no vibrational energy, substrate or electrode. The learned potential PET-MAD, with an electrostatic term of ours, relaxed 237 arrangements of a face on 1 cut between the layers of cations, with the inside held, and then 18 whole films. It also relaxed 4 starts made from the forms that like films take at another thickness or strain, in a smaller cell or in a like compound. With steps from PET-MAD, r²SCAN+rVV10 relaxed 1 structure. No larger cell was searched, and no other phase unless this film or a like one fell into it. Every atom was free, with no symmetry. The other functionals' values are single points on that structure and on its crystal's. By our own marks, a film keeps its phase if at most a twentieth of its middle layers' bonds break, as few are new, and as vectors they lie within 0.35 Å of the crystal's on average. A bond that moves by over 1.2 Å counts as broken.", "known_errors": ["r²SCAN+rVV10's bare surface energies, as means over Wulff shapes, against 17 measured on oxides, nearly all by calorimetry on powders: 28% off on average (our mark is 25%), and 7 are too large in size; the changes between them are 79% off (mark 50%), and 37 of 49 go the right way. This missed our marks. The measurements disagree too: monoclinic ZrO2 has 3.45 J/m² by its heat of solution (Radha et al., 2009), and 1.93 by that of adsorbing water (Drazin and Castro, 2015).", "r²SCAN+rVV10's shifts of the outer atoms, against 18 from diffraction on TiO2, Al2O3, MgO and ZnO: 64% off on average (our mark is 40%), and 12 are too large in size; 16 of 18 have the right sign. This missed our marks.", "The crystals' ionisation energies in HSE06, one-shot or self-consistent, against 9 from photoemission on oxides and GaN: 7% off on average (our mark is 10%), and 3 are too large in size; the changes between them are 71% off (mark 50%), and 24 of 27 go the right way. This missed our marks.", "A search with twice the effort, from another seed, found a lower form, by over 0.02 J/m², in 0 of 40 bare films that keep their phase. The largest gain was 0.00 J/m², or 0% of their mean surface energy.", "The records give the forms so found, but a film with no such start may have missed as much.", "In PBEsol, Quantum ESPRESSO's energies for each area differ from VASP's by 1.1% on average, in 82 of our bare films.", "On average over the 319 of our bare ZrO2 films that had both, one-shot HSE06 differs from self-consistent HSE06 by 0.2% in the energy for each area, +0.05 eV (+0.6%) in the ionisation energy and +0.12 eV (+2.4%) in the gap."], "thickness_at_the_crystal's_density_nm": 1.83, "r²SCAN+rVV10_phase": "Of the 84 bonds that its middle has as cut, it has broken 0, and it has made 0 new. As vectors they lie 0.04 Å from the crystal's. The coordination there is 6.8. So it keeps its phase.", "energies": {"about": "The film's energy over that of its crystal, for the area of its two faces, so it's their mean.", "surface_energy_J_per_m2": {"r²SCAN+rVV10": 1.888, "r²SCAN": 1.656, "PBEsol": 1.529, "LDA": 1.723, "one-shot HSE06": 1.534, "spread_as_percent_of_the_main_value": 19}, "the_compound's_usual_phase": "monoclinic (P2₁/c)", "the_film's_energy_over_that_phase's_crystal_meV_per_cation": {"r²SCAN+rVV10": 472.8, "r²SCAN": 434.2, "PBEsol": 406.9, "LDA": 439.9, "one-shot HSE06": 418.2}, "its_own_crystal's_part_of_that_meV_per_cation": {"r²SCAN+rVV10": 34.8, "r²SCAN": 50.0, "PBEsol": 52.3, "LDA": 40.1, "one-shot HSE06": 62.4}}, "r²SCAN+rVV10_stress": {"about": "The film's stress beyond its crystal's, as the mean of its two faces. It's positive where a face would shrink, and x is along the cell's first axis.", "surface_stress_N_per_m": {"xx": -2.31, "yy": 0.76, "xy": -0.02}}, "r²SCAN+rVV10_polarisation": {"cations'_mean_shift_against_the_anions_along_x_y_and_the_normal_A": {"in_the_crystal": [-0.289, 0.0, 0.0], "in_the_film's_middle": [-0.288, 0.0, 0.0]}, "about_that_shift": "The film's is the crystal's, plus the mean change in each middle cation's offset from the centre of the 8 anions that are its nearest in the unstrained crystal.", "that_shift_in_the_middle_along_the_crystal's_as_percent_of_it": 100}, "levels_eV": {"the_top's_vacuum_over_the_bottom's": {"r²SCAN+rVV10": 0.0, "r²SCAN": 0.0, "PBEsol": 0.01, "LDA": 0.01}, "about_the_edges": "Against the vacuum beside each face. The film's own edges are its last filled and first empty levels, wherever in the film they lie. The crystal's edges are those of the bulk, placed by the mean potential at the middle layers' cations, so they leave out surface states and confinement.", "the_film's_own_edges": {"r²SCAN+rVV10": {"top": {"ionisation_energy": 5.82, "electron_affinity": 1.84}, "bottom": {"ionisation_energy": 5.82, "electron_affinity": 1.84}, "gap": 3.98}, "one-shot HSE06": {"top": {"ionisation_energy": 6.56, "electron_affinity": 1.39}, "bottom": {"ionisation_energy": 6.57, "electron_affinity": 1.4}, "gap": 5.17}}, "the_crystal's_edges": {"r²SCAN+rVV10": {"top": {"ionisation_energy": 6.1, "electron_affinity": 1.72}, "bottom": {"ionisation_energy": 6.11, "electron_affinity": 1.73}, "gap": 4.38}, "one-shot HSE06": {"top": {"ionisation_energy": 6.85, "electron_affinity": 1.24}, "bottom": {"ionisation_energy": 6.85, "electron_affinity": 1.25}, "gap": 5.61}}}, "r²SCAN+rVV10_structure": {"about": "Coordinations are Hoppe's effective ones, with their weighted bond lengths. An anion's charge is Bader's, with its hydrogens'. A face's anions are those down to 1.2 Å under its outer layer of cations.", "space_group_within_0.05_A": "P2_1", "its_cut_leaves_two_like_faces": true, "the_crystal": {"coordination": 6.8, "bond_A": 2.148, "bader_charge_e": 2.68, "anions": ["4 O on 3 cations at 2.12 Å, -1.33 e", "4 O on 4 cations at 2.19 Å, -1.35 e"]}, "layers_of_cations_from_the_top": {"coordination": [5.2, 6.6, 6.8, 6.8, 6.8, 6.8, 6.8, 6.8, 6.6, 5.2], "bond_A": [2.075, 2.143, 2.144, 2.148, 2.148, 2.148, 2.148, 2.144, 2.143, 2.075], "bader_charge_e": [2.59, 2.67, 2.68, 2.68, 2.68, 2.68, 2.68, 2.68, 2.67, 2.59]}, "spacings_between_them_A": [1.328, 2.208, 1.524, 2.093, 1.568, 2.093, 1.524, 2.208, 1.328], "their_changes_from_the_crystal's_percent": [-17.1, 7.7, -4.8, 2.0, -2.0, 2.0, -4.8, 7.6, -17.1], "each_face's_anions_and_any_foreign_ones_inside": {"top": ["1 O on 2 cations at 2.01 Å, -1.26 e", "4 O on 3 cations at 2.12 Å, -1.32 e"], "bottom": ["1 O on 2 cations at 2.01 Å, -1.26 e", "4 O on 3 cations at 2.12 Å, -1.32 e"]}, "cell_A": [[5.085, 0.0, 0.0], [0.0, 7.31, 0.0], [0.0, 0.0, 30.8]], "fractional_positions": {"O": "0.5063 0.0437 0.7724; 0.0676 0.6449 0.7713; 0.9886 0.0279 0.7658; 0.5757 0.5227 0.7547; 0.0949 0.3161 0.7286; 0.4945 0.8137 0.7042; 0.5953 0.2071 0.7004; 0.9906 0.8035 0.7001; 0.4954 0.5209 0.6555; 0.1043 0.1256 0.6540; 0.9944 0.5059 0.6507; 0.6053 0.0057 0.6261; 0.1047 0.7989 0.6109; 0.4967 0.3004 0.5856; 0.6052 0.6767 0.5831; 0.9966 0.2819 0.5822; 0.4967 0.0019 0.5363; 0.1079 0.6063 0.5354; 0.9967 0.9842 0.5321; 0.6099 0.4848 0.5070; 0.1097 0.2783 0.4929; 0.4968 0.7790 0.4678; 0.6080 0.1569 0.4645; 0.9968 0.7615 0.4637; 0.4969 0.4814 0.4178; 0.1056 0.0868 0.4168; 0.9970 0.4629 0.4143; 0.6053 0.9645 0.3890; 0.1055 0.7577 0.3738; 0.4946 0.2575 0.3491; 0.6048 0.6377 0.3459; 0.9956 0.2427 0.3445; 0.4909 0.9599 0.2998; 0.0957 0.5562 0.2995; 0.9948 0.9497 0.2957; 0.5954 0.4474 0.2713; 0.0752 0.2408 0.2451; 0.4887 0.7356 0.2341; 0.5674 0.1190 0.2286; 0.0063 0.7198 0.2276", "Zr": "0.7399 0.2605 0.7582; 0.7589 0.7988 0.7571; 0.2448 0.0454 0.7148; 0.2402 0.5682 0.7142; 0.7398 0.7544 0.6454; 0.7485 0.2779 0.6403; 0.2445 0.5302 0.5955; 0.2448 0.0459 0.5912; 0.7448 0.2367 0.5273; 0.7462 0.7542 0.5235; 0.2463 0.0090 0.4764; 0.2449 0.5262 0.4726; 0.7450 0.7174 0.4087; 0.7445 0.2333 0.4044; 0.2489 0.4857 0.3596; 0.2400 0.0091 0.3545; 0.7405 0.1951 0.2858; 0.7450 0.7181 0.2850; 0.2592 0.9649 0.2428; 0.2403 0.5027 0.2417"}}, "run_times": ["a crystal's r²SCAN+rVV10 relaxation in VASP, with steps from PET-MAD, 2 runs (12 atoms): 274 to 1,361 s each on 16 vCPUs (AMD EPYC).", "a search of the faces with the learned potential PET-MAD, 2 runs (60 atoms): 170 to 269 s each on 16 vCPUs (AMD EPYC).", "a film's r²SCAN+rVV10 relaxation in VASP, with steps from PET-MAD (60 atoms): 504 s on 16 vCPUs (AMD EPYC).", "relaxations with the learned potential PET-MAD, 2 runs (60 atoms): 31 to 67 s each on 8 vCPUs (AMD EPYC).", "a film's single points in VASP, in r²SCAN+rVV10, r²SCAN, PBEsol and the LDA, with Bader's charges by critic2 (60 atoms): 1,144 s on 16 vCPUs (AMD EPYC).", "a film's one-shot HSE06 single point in VASP, after one in r²SCAN+rVV10 (60 atoms): 1,118 s on 16 vCPUs (AMD EPYC).", "a crystal's single points in VASP, in r²SCAN+rVV10, r²SCAN, PBEsol and the LDA, with Bader's charges by critic2 (12 atoms): 159 s on 8 vCPUs (AMD EPYC).", "a crystal's one-shot HSE06 single point in VASP, after one in r²SCAN+rVV10, 3 runs (12 atoms): 171 to 278 s each on 8 vCPUs (AMD EPYC).", "a crystal's single points in VASP, in r²SCAN+rVV10, r²SCAN, PBEsol and the LDA, with Bader's charges by critic2, 2 runs (12 atoms): 179 to 240 s each on 16 vCPUs (AMD EPYC)."]}